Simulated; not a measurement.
{"formula": "Mg5TiRh6", "space_group": "Cmmm", "property": "plasma frequency and Fermi velocity", "method": {"name": "r²SCAN", "program": "The DFT code and BoltzTraP2 26.3.1", "known_error": "In our tests on 28 metals, its plasma frequencies missed the measured ones by 13% in the median and were mostly too high, most of all in the magnets Fe and FeSn, at 1.7 and 2.6 times the measured."}, "notes": ["BoltzTraP2 interpolated the bands from 516 irreducible k-points. The sums over the Fermi surface are at 300 K, without spin–orbit coupling. The plasma frequency is Drude's, unscreened. All electrons are taken to have one mean free path λ, which isn't calculated. Correlations that make electrons heavier are left out."], "values": {"plasma_frequency_eV": 5.44, "rms_fermi_velocity_1e5_m_per_s": 6.36, "resistivity_times_mean_free_path_1e-16_ohm_m2": 11.0, "lowest_plasma_frequency_eV": 5.23, "highest_plasma_frequency_eV": 5.72, "resistivity_times_mean_free_path_along_best_axis_1e-16_ohm_m2": 10.1, "resistivity_times_mean_free_path_along_worst_axis_1e-16_ohm_m2": 11.8}, "structure": {"cell": {"a": 4.362, "b": 13.04, "c": 6.186}, "sites": [["Mg", "2a", 0, 0, 0], ["Mg", "4i", 0, 0.3328, 0], ["Mg", "4j", 0, 0.3304, 0.5], ["Ti", "2d", 0, 0, 0.5], ["Rh", "4l", 0, 0.5, 0.2587], ["Rh", "8n", 0, 0.1621, 0.255]], "relaxed_in": "r²SCAN", "starting_structure": "a calculated one from the Alexandria database"}, "ground_state": {"method": "r²SCAN", "program": "dft", "energy_above_hull_meV_per_atom": 0, "magnetic_order": "none"}, "notes_on_the_results": {"notes": ["The plasma frequency is 5.72 eV along a, 5.33 along c and 5.23 along b, with a root mean square of 5.44. On their own k-mesh, these sums have 0.41 states per eV and atom at the Fermi level.", "The resistivity times λ is 10.1 × 10⁻¹⁶ Ω m² along a, 11.1 along c and 11.8 along b, with a harmonic mean of 11.0."]}, "run_times": {"this_property": ["r²SCAN single point with band energies, 5 runs (12 atoms, 270 k-points): from 8 s (bands at 88 k-points) to 22 s (bands at 320 k-points) on 16 vCPUs (AMD EPYC), summing to 67 s.", "BoltzTraP2, band interpolation and Boltzmann transport, 3 runs (12 atoms, 6 bands): from 6 s (88 irreducible k-points) to 9 s (516 irreducible k-points) on 4 vCPUs (AMD EPYC), summing to 21 s.", "Together these used 19 vCPU-minutes."]}}